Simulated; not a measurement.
{"subject": "Diffusion of one Ga adatom on Si(100)-(2×1), with one OH and one H on each dimer, and every OH on the same side of the row", "series": ["Adatoms on Si(100)-(2×1), with one OH and one H on each dimer, and every OH on the same side of the row, in which the adatom changes"], "substrate": "The cell has H₂₄O₄Si₅₆ and one adatom, in 10.87 × 10.87 Å at 90°, and is 26.5 Å high. The slab was cut from the bulk crystal, with 7 atomic layers and an H-capped back. The lowest 2 layers and their H are held. The best arrangements from annealing with the learned potential PET-MAD-S were at most 0.01 eV lower in DFT. Its lattice constants are r²SCAN+rVV10's. The clean slab was relaxed in each semilocal method, also from one random shake, which found nothing lower by over 0.02 eV.", "method": {"r²SCAN+rVV10": "Plane-wave PAW in the DFT code, with a cutoff of 570 eV (the middle of a smooth one), 2 × 2 k-points shifted off Γ, Gaussian smearing of 0.01 eV extrapolated to zero, and a dipole correction. Spin is collinear, with a free moment. Each site and saddle is converged to 0.03 eV/Å on DFT's own forces, and each saddle's DFT curvature along its path is negative or nearly zero, unless a doubt says otherwise. Forces had an SCF tolerance of 1e-6 eV an atom, which is looser than the default. Each energy had the default, and the program's search for lower electronic states.", "rev-vdW-DF2": "Converged in the same way in the same cell, with a cutoff of 510 eV. Its points began at r²SCAN+rVV10's, and it had no search of its own for other sites or paths.", "PBEsol": "Converged in the same way in the same cell, with a cutoff of 510 eV. r²SCAN+rVV10's points didn't give its barriers, so it had a search of its own, from those paths.", "HSE06+D3(BJ)": "Single points on r²SCAN+rVV10's structures, at 510 eV, with the search for lower electronic states. D3 has its published weights, under which its coefficients can jump along a path, so the barriers are HSE06's without it. Only each route's highest saddle was repeated.", "search": "The learned potential PET-MAD-S v1.6.0, corrected to this case's 603 r²SCAN+rVV10 points, proposed the structures. From 25 unlike places it found 18 sites and traced 184 paths between sites. Exchange with the surface's atoms isn't covered. Every energy here is DFT's, but which sites a saddle joins, and the stability of each point in other directions, rest on that corrected potential. Two uncorrected potentials also relaxed starts on and between the surface's caps. DFT tried 4 proposals of theirs, which gave no site under the lowest until then. One more round let routes stop at minima beneath the surface that lie above the lowest site, and gave no clearly lower route on the corrected potential.", "left_out": "The energies have no zero-point or thermal part, and no spin–orbit coupling. The cell is neutral, and the surface has no defects but those named."}, "known_errors": ["Against 87 measured barriers on flat faces, mostly of metals, r²SCAN+rVV10's median error is 26% (0.08 eV), more often too high than too low, which misses our mark of 20%. Between cases that share an adatom or a substrate and differ by over 0.1 eV, it has the right order in 169 of 186 pairs, with a mean error of 47% of the mean difference. The measurements have errors too, and those of different laboratories sometimes differ severalfold. Only 9 of them aren't on metals (Ge(001), Si(001), TiO2(110), graphene), and there the median error is 31% (0.09 eV), or 26% in PBEsol.", "Against 26 measured adsorption energies of metal atoms, nearly all on metals, r²SCAN+rVV10's median error is 26% (0.53 eV; always guessing the measured median gives 15%), and it binds too strongly in 21. That misses our mark of 10%.", "A harder search from other starts, begun on another potential, was made for 19 random cases of this sort (4 slower ones, on the less symmetric faces above all, had not ended, and may do worse). It changed 1 of 18 barriers by over 0.03 eV (+0.12 eV), and 3 more had a value in only one of the searches. Rearranged structures are only met by chance, and it met one over 0.1 eV below the usual search's lowest in 4 of those cases. In one its lowest site was 0.1 eV (3%) lower.", "Thicker or wider slabs of this sort weren't tried with an adatom."], "meanings": "An adsorption energy is from the clean slab and the free atom, and is negative where the atom binds. A barrier for hopping is the highest saddle on the lowest route that was found from the adatom's lowest site to a copy of it, less that site's energy. A structure counts as rearranged, and not as a site, if an atom of the slab has left its place, or if the adatom lies over 2 Å below where it would touch the slab from above (by covalent radii). The capping O isn't counted in that height, so a site may lie between the caps or under them. At a site no such O has come off the slab. Hydrogen isn't counted in that height, and at a site the hydrogens may have turned, and one may have left its atom, by up to 4.2 Å.", "doubts": ["Some of these results are doubtful; see the notes after them."], "energies_eV": {"barrier for hopping, in the easiest direction": {"r²SCAN+rVV10": 0.334, "rev-vdW-DF2": 0.366, "PBEsol": 0.175, "HSE06": 0.358}, "barrier for hopping, in any other direction": {"r²SCAN+rVV10": 0.464, "rev-vdW-DF2": 0.504, "PBEsol": 0.499, "HSE06": 0.378}, "adsorption energy at the search's lowest site": {"r²SCAN+rVV10": -1.409, "rev-vdW-DF2": -1.443, "PBEsol": -1.782, "HSE06+D3(BJ)": -1.515}, "adsorption energy in a structure with a surface bond to H opened": {"r²SCAN+rVV10": -1.646, "rev-vdW-DF2": -1.294, "PBEsol": -1.551}}, "agreement_between_methods": ["The barrier for hopping spans 0.191 eV among these 4 methods, or 62% of their mean size.", "The adsorption energy spans 0.373 eV among these 4 methods, or 24% of their mean size.", "The adsorption energy in a structure with a surface bond to H opened spans 0.352 eV among these 3 methods, or 24% of their mean size.", "They agree on the sign of each energy that more than one of them gives."], "rates_per_second": {"about": "At 25, 100, 250 and 400 °C, for crossing one copy of that saddle from the site that its barrier counts from, by transition-state theory with no tunnelling or recrossing. Every method takes r²SCAN+rVV10's prefactors, which treat the adatom alone, on a held slab, as a quantum harmonic oscillator. The prefactors haven't been checked against measurements, and an error of 0.1 eV in a barrier changes a rate 49-fold at 25 °C and 5.6-fold at 400 °C.", "hopping, in the easiest direction": {"prefactor": "2.2e12, 2.2e12, 2.2e12, 2.2e12 (from vibrations of 1.8, 2.4 and 3.2 THz at the site, and 1.9 and 3.3 THz across the saddle)", "r²SCAN+rVV10": "4.9e6, 6.7e7, 1.3e9, 6.9e9", "rev-vdW-DF2": "1.4e6, 2.5e7, 6.5e8, 4.0e9", "PBEsol": "2.4e9, 9.4e9, 4.5e10, 1.1e11", "HSE06": "1.9e6, 3.2e7, 7.7e8, 4.5e9", "fastest_over_slowest": "1.7e3, 3.8e2, 69, 27"}, "hopping, in any other direction": {"prefactor": "2.1e12, 2.1e12, 2.1e12, 2.1e12 (from vibrations of 1.8, 2.4 and 3.2 THz at the site, and 2.4 and 2.7 THz across the saddle)", "r²SCAN+rVV10": "3.0e4, 1.1e6, 7.0e7, 7.0e8", "rev-vdW-DF2": "6.3e3, 3.2e5, 2.9e7, 3.5e8", "PBEsol": "7.7e3, 3.8e5, 3.2e7, 3.8e8", "HSE06": "8.5e5, 1.6e7, 4.7e8, 3.1e9", "fastest_over_slowest": "1.3e2, 50, 16, 8.8"}}, "routes_in_r²SCAN+rVV10": {"barrier for hopping, in the easiest direction": "The route runs along the dimer rows. On the corrected potential the route has 3 moves, of 0.0, 3.8 and 0.1 Å, and advances by (-2.7, -2.7) Å. A move of under 0.3 Å is the surface's own rearrangement, such as a dimer's flip.", "barrier for hopping, in any other direction": "The route runs across the dimer rows. On the corrected potential the route has 6 moves, of 0.1, 1.1, 4.3, 0.9, 0.1 and 3.0 Å, and advances by (-5.4, 5.4) Å. A move of under 0.3 Å is the surface's own rearrangement, such as a dimer's flip."}, "sites_and_saddles_in_r²SCAN+rVV10": {"lowest site": {"nearest_neighbours_A": "2 O at 2.34, 1 Si at 2.90, 1 H at 3.02, 1 H at 3.06, 1 Si at 3.22, 1 Si at 3.24", "height_over_the_clean_slab's_outermost_atom_A": -0.79, "most_displaced_atom_of_the_slab_but_any_H_that_keeps_its_bond": "O, by 0.26 Å", "adatom's_Hirshfeld_moment_muB": 0.0, "atoms_around_the_adatom_A": "Ga 0.00 0.00 0.00; O -0.25 -2.32 0.21; O 2.32 0.23 0.21; Si 1.08 -1.06 -2.47; H -0.95 -2.79 0.66; H 2.84 0.85 0.74; Si 0.17 -2.92 -1.34; Si 2.94 -0.15 -1.34; H -3.21 0.49 0.15; H -0.46 3.23 0.14; Si -1.77 1.79 -2.44; Si -0.35 0.37 -3.72; Si -3.58 0.87 -1.25; Si -0.85 3.59 -1.26"}, "saddle of the hop in the easiest direction": {"energy_over_the_lowest_site_eV": 0.334, "nearest_neighbours_A": "1 Si at 2.79, 1 Si at 2.80, 1 H at 2.82, 1 O at 2.88, 1 Si at 2.94, 1 Si at 2.97, 2 Si at 2.98, 1 Si at 3.00, 1 Si at 3.01", "height_over_the_clean_slab's_outermost_atom_A": -2.23, "most_displaced_atom_of_the_slab_but_any_H_that_keeps_its_bond": "O, by 0.27 Å", "adatom's_Bader_charge_e": 0.42, "adatom's_Hirshfeld_moment_muB": 0.0, "adatom's_rough_share_of_the_motion_along_the_path": 0.92, "atoms_around_the_adatom_A": "Ga 0.00 0.00 0.00; Si -1.95 1.99 0.17; Si 1.99 -1.96 0.20; H -1.62 1.66 1.60; O 1.55 -1.64 1.79; Si -1.33 -1.34 -2.26; Si 0.11 -2.80 -1.00; Si 1.38 1.37 -2.26; Si -2.81 0.11 -1.01; Si 2.83 -0.09 -1.01; Si -0.07 2.84 -1.01; H 2.16 -1.08 2.28; Si 0.01 0.02 -3.65"}, "saddle of the hop in another direction": {"energy_over_the_lowest_site_eV": 0.464, "nearest_neighbours_A": "2 H at 2.29, 2 Si at 2.85, 1 Si at 2.98", "height_over_the_clean_slab's_outermost_atom_A": -0.15, "most_displaced_atom_of_the_slab_but_any_H_that_keeps_its_bond": "O, by 0.34 Å", "adatom's_Bader_charge_e": 0.26, "adatom's_Hirshfeld_moment_muB": 0.37, "cell's_moment_muB": 1.0, "highest_filled_and_lowest_empty_level_at_the_sampled_k_points_from_the_vacuum_eV": {"r²SCAN+rVV10": [-3.68, -3.45], "HSE06+D3(BJ)": [-3.67, -3.28]}, "adatom's_rough_share_of_the_motion_along_the_path": 0.87, "atoms_around_the_adatom_A": "Ga 0.00 0.00 0.00; H -1.63 -1.51 -0.54; H 1.53 1.61 -0.55; Si 0.93 1.89 -1.92; Si -1.90 -0.93 -1.91; Si 0.02 -0.03 -2.98; H -1.62 3.55 0.22; H 3.63 -1.83 0.14; Si -3.57 0.80 -1.86; Si -0.79 3.57 -1.87"}, "other site 1": {"energy_over_the_lowest_site_eV": 0.055, "nearest_neighbours_A": "1 O at 2.30, 1 O at 2.44, 1 Si at 2.86, 1 H at 2.98, 1 H at 3.03, 1 Si at 3.18, 1 Si at 3.22", "height_over_the_clean_slab's_outermost_atom_A": -0.85, "most_displaced_atom_of_the_slab_but_any_H_that_keeps_its_bond": "O, by 0.26 Å", "adatom's_Hirshfeld_moment_muB": 0.0, "atoms_around_the_adatom_A": "Ga 0.00 0.00 0.00; O -0.23 -2.27 0.25; O 2.41 0.18 0.33; Si 1.09 -1.03 -2.44; H -0.95 -2.73 0.71; H 2.84 -0.37 1.00; Si 0.17 -2.89 -1.31; Si 2.95 -0.15 -1.28; H -3.20 0.52 0.20; H -0.48 3.26 0.20; Si -1.76 1.82 -2.39; Si -0.35 0.40 -3.68; Si -3.57 0.91 -1.20; Si -0.85 3.63 -1.20"}, "other site 2": {"energy_over_the_lowest_site_eV": 0.055, "nearest_neighbours_A": "1 O at 2.29, 1 O at 2.45, 1 Si at 2.87, 1 H at 2.97, 1 H at 3.04, 1 Si at 3.18, 1 Si at 3.23", "height_over_the_clean_slab's_outermost_atom_A": -0.84, "most_displaced_atom_of_the_slab_but_any_H_that_keeps_its_bond": "O, by 0.27 Å", "adatom's_Hirshfeld_moment_muB": 0.0, "atoms_around_the_adatom_A": "Ga 0.00 0.00 0.00; O 2.27 0.23 0.24; O -0.19 -2.42 0.33; Si 1.02 -1.10 -2.44; H 2.73 0.94 0.70; H 0.35 -2.85 1.00; Si 2.89 -0.18 -1.31; Si 0.15 -2.96 -1.27; H -0.52 3.18 0.20; H -3.26 0.46 0.20; Si -1.82 1.75 -2.39; Si -0.41 0.33 -3.68; Si -0.91 3.56 -1.21; Si -3.63 0.84 -1.21"}, "structure with a surface bond to H opened": {"found": "Apart from the search, by a relaxation that began with the atom inside such a bond. Here one O–H bond has gone from 0.96 to 2.89 Å, with that H 1.57 Å from the adatom. Any other method relaxed this structure.", "nearest_neighbours_A": "1 H at 1.57, 1 O at 1.85, 1 O at 2.17", "height_over_the_clean_slab's_outermost_atom_A": -0.41, "most_displaced_atom_of_the_slab_but_any_H_that_keeps_its_bond": "H, by 2.41 Å, with its neighbours 1 Ga at 1.57 Å", "adatom's_Hirshfeld_moment_muB": 0.47, "atoms_around_the_adatom_A": "Ga 0.00 0.00 0.00; H -0.24 0.60 1.43; O -0.12 -1.85 -0.10; O 2.13 0.38 -0.16; H 2.60 0.91 0.50; Si 0.17 -2.50 -1.57; Si 1.06 -0.78 -2.93; Si 2.84 0.12 -1.70; H -3.22 0.80 -0.20; H -0.49 3.54 -0.20; Si -1.76 2.08 -2.80; Si -3.57 1.17 -1.61; Si -0.36 0.68 -4.12"}}, "in_the_other_searches": {"PBEsol": {"lowest site": {"nearest_neighbours_A": "1 O at 2.38, 1 O at 2.39, 1 Si at 2.84, 1 H at 3.08, 1 H at 3.11, 1 H at 3.15, 1 H at 3.18, 1 Si at 3.20, 1 Si at 3.23, 1 Si at 3.29", "size_of_the_adatom's_moment_muB": 0.0}, "saddle of the easiest hop": {"nearest_neighbours_A": "1 H at 2.64, 1 O at 2.71, 1 Si at 2.78, 1 Si at 2.80, 1 Si at 2.86, 1 Si at 2.88, 1 Si at 3.00", "size_of_the_adatom's_moment_muB": 0.0}}}, "clean_surface": {"band_edges_on_a_Γ_centred_2x2_mesh_from_the_vacuum_eV": {"r²SCAN+rVV10": [-4.86, -3.55], "HSE06+D3(BJ)": [-5.15, -3.41]}, "the_same_at_the_k_points_of_the_adatom's_runs,_which_can_miss_the_edges": {"r²SCAN+rVV10": [-4.92, -3.38], "HSE06+D3(BJ)": [-5.21, -3.23]}}, "free_atom": {"moment_muB": {"r²SCAN+rVV10": 1.0, "rev-vdW-DF2": 1.0, "PBEsol": 1.0, "HSE06+D3(BJ)": 1.0}}, "notes_on_the_results": {"doubts": ["The search's lowest site opens no bond of the surface's caps. A separate start, with the atom inside one of the surface's bonds to H, ended with one O–H bond open, 0.24 eV lower in r²SCAN+rVV10. So any barriers are those of a metastable adatom (though in rev-vdW-DF2 and PBEsol the search's site stays the lower), and the barrier to that reaction wasn't calculated.", "The search in r²SCAN+rVV10 ended with a site or path that DFT hadn't converged and that might change a barrier.", "The separate search in PBEsol gave a lower barrier for hopping in the easiest direction. Its saddle isn't quite r²SCAN+rVV10's, so the difference may be a missed path's, and not the functional's.", "In r²SCAN+rVV10 the lowest site, saddle of the hop in the easiest direction, other site 1 and other site 2 have partly filled or nearly touching levels, so the energy and moment there may depend on the cell and the k-mesh, and no polaron was sought.", "For the lowest site and saddle of the hop in another direction, the program warned in HSE06+D3(BJ) that D3's coefficients switch near this geometry, which affects the adsorption energy.", "In HSE06+D3(BJ) the lowest site and saddle of the hop in the easiest direction have partly filled or nearly touching levels, so the energy and moment there may depend on the cell and the k-mesh, and no polaron was sought."]}, "run_times": ["r²SCAN+rVV10 relaxation of a clean slab (84 atoms): 84 s on 16 vCPUs (AMD EPYC).", "search for sites and paths on the learned potential PET-MAD-S v1.6.0 (85 atoms): 1,737 s on 8 vCPUs (AMD EPYC).", "r²SCAN+rVV10 single points that steer the search in the DFT code, 113 runs (85 atoms): 27 to 283 s each on 16 vCPUs (AMD EPYC, AMD EPYC 9755, Intel Xeon, Intel Xeon 6975P-C, Intel Xeon Platinum 8375C).", "search for sites and paths on the learned potential PET-MAD-S v1.6.0, corrected to the DFT points so far, 19 runs (85 atoms): 2,239 to 6,954 s each on 16 vCPUs (AMD EPYC, Intel Xeon).", "r²SCAN+rVV10 points that settle a minimum, and its search for lower states, in the DFT code, 9 runs (85 atoms): 179 to 588 s each on 16 vCPUs (AMD EPYC, Intel Xeon).", "r²SCAN+rVV10 points that settle a saddle, and its search for lower states, in the DFT code, 18 runs (85 atoms): 169 to 854 s each on 16 vCPUs (AMD EPYC, Intel Xeon).", "search for sites between the caps, on the learned potential PET-MAD-S v1.6.0 (85 atoms): 214 s on 16 vCPUs (AMD EPYC).", "search for sites between the caps, on the learned potential PET-OMat-S v1.0.0 (85 atoms): 108 s on 16 vCPUs (Intel Xeon).", "r²SCAN+rVV10 single points that steer the search in the DFT code, 44 runs (85 atoms): 9 to 21 s each on one H100.", "r²SCAN+rVV10 points that settle a saddle, and its search for lower states, in the DFT code, 24 runs (85 atoms): 32 to 123 s each on one H100.", "r²SCAN+rVV10 single point of a clean slab, with the search for lower states, in the DFT code (84 atoms): 50 s on 16 vCPUs (AMD EPYC).", "r²SCAN+rVV10 states of a free atom in the DFT code (1 atoms): 394 s on 8 vCPUs (Intel Xeon).", "r²SCAN+rVV10 single point of a clean slab, for its band edges, in the DFT code (84 atoms): 11 s on one H200.", "r²SCAN+rVV10 points that settle a minimum, and its search for lower states, in the DFT code, 2 runs (85 atoms): 80 to 84 s each on one H100.", "rev-vdW-DF2 relaxation of a clean slab, 2 runs (84 atoms): 27 to 84 s each on 16 vCPUs (AMD EPYC).", "rev-vdW-DF2 points that settle a minimum, and its search for lower states, in the DFT code, 4 runs (85 atoms): 57 to 91 s each on one H100.", "PBEsol relaxation of a clean slab, 2 runs (84 atoms): 25 to 59 s each on 16 vCPUs (AMD EPYC, Intel Xeon).", "PBEsol points that settle a minimum, and its search for lower states, in the DFT code, 7 runs (85 atoms): 31 to 61 s each on one H100.", "r²SCAN+rVV10 single points for the adatom's vibrations in the DFT code, 3 runs (85 atoms): 16 to 24 s each on one H100.", "rev-vdW-DF2 single point of a clean slab, with the search for lower states, in the DFT code (84 atoms): 55 s on 16 vCPUs (AMD EPYC).", "rev-vdW-DF2 states of a free atom in the DFT code (1 atoms): 200 s on 8 vCPUs (AMD EPYC).", "rev-vdW-DF2 points that settle a saddle, and its search for lower states, in the DFT code, 2 runs (85 atoms): 87 to 124 s each on one H100.", "PBEsol single point of a clean slab, with the search for lower states, in the DFT code (84 atoms): 62 s on 16 vCPUs (AMD EPYC).", "PBEsol states of a free atom in the DFT code (1 atoms): 43 s on 8 vCPUs (AMD EPYC).", "PBEsol points that settle a saddle, and its search for lower states, in the DFT code, 18 runs (85 atoms): 30 to 147 s each on one H100.", "search for sites and paths on the learned potential PET-OMAD-S v1.0.0, corrected to the DFT points so far, 10 runs (85 atoms): 2,088 to 6,773 s each on 16 vCPUs (AMD EPYC, Intel Xeon).", "PBEsol single points that steer the search in the DFT code, 80 runs (85 atoms): 8 to 33 s each on one H100.", "HSE06+D3(BJ) single point of a clean slab, with the search for lower states, in the DFT code (84 atoms): 31 s on one H100.", "HSE06+D3(BJ) states of a free atom in the DFT code (1 atoms): 113 s on 8 vCPUs (AMD EPYC).", "HSE06+D3(BJ) single point of a clean slab, for its band edges, in the DFT code (84 atoms): 13 s on one H100.", "HSE06+D3(BJ) single points, with the search for lower states, in the DFT code (85 atoms): 75 s on one H100."]}